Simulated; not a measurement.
{"formula": "La6AsO12", "space_group": "R-3", "property": "Bader charges", "method": {"name": "r²SCAN, with Bader's analysis of the density", "program": "our DFT code", "known_error": "In our tests on over 100 crystals, our DFT code's and VASP's mean charges of an element differed by 0.01 e in the median, and by about 0.3 e at most, in perchlorates, where our DFT code's match a calculation with all the electrons."}, "notes": ["Sites are numbered by element in the order of the structure's list, and are given only where an element's atoms differ by 0.05 e or more.", "A Bader charge is not an oxidation state: in a salt it's usually smaller, and in an alloy it also counts how the atoms share the space.", "Our own script averages the atoms' charges, and gives any maximum of the density on a bond between two like atoms of a non-metal or metalloid to those atoms.", "Electrons between the atoms, as in an electride, count as an atom's unless the density has a maximum there.", "The remaining notes are on the crystal's structure and ground state.", "r²SCAN can give a metal moments that are too large, or that the real one lacks, and can choose the wrong order."], "caution": "The crystal's structure or ground state is in some doubt; see the notes after the results.", "values": {"mean_charges_e": {"La": 2.13, "As": 2.8, "O": -1.3}, "charges_of_unlike_sites_e": {"O1": -1.36, "O2": -1.24}, "mean_basin_volumes_Å3": {"La": 19.0, "As": 6.4, "O": 15.0}}, "structure": {"cell": {"a": 10.286, "c": 9.823}, "sites": [["La", "18f", 0.049, 0.2548, 0.6519], ["As", "3a", 0, 0, 0], ["O", "18f", 0.038, 0.2293, 0.4062], ["O", "18f", 0.0405, 0.1692, 0.8962]], "relaxed_in": "r²SCAN", "starting_structure": "a calculated one from the Alexandria database"}, "ground_state": {"method": "r²SCAN", "program": "our DFT code", "energy_above_hull_meV_per_atom": 119, "magnetic_order": "ferromagnetic"}, "notes_on_the_results": {"notes": ["The remaining notes are on the crystal's structure and ground state.", "The ground state's Fermi level lies about 0.1 eV below a gap of about 3.9 eV, with 1 hole between them for every 19 atoms. The crystal's carriers and moments are those of holes in its anions' p bands. A functional without exact exchange spreads such holes too far, and so can a hybrid on the same symmetric structure. A real crystal would probably trap them, on single anions or in bonds between two, and not be a magnetic metal."]}, "run_times": {"this_property": ["Our DFT code, r²SCAN single point with Bader charges (19 atoms, 320 k-points, spin-polarised): 52 s on 16 vCPUs (AMD EPYC)."]}}